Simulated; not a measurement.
{"formula": "Ba2ErCl7", "space_group": "P2_1/c", "property": "surface energy and band edges", "of": {"face": "(0 1 0)", "terminations": ["Cl, with Er at 0.20 Å beneath it as cut", "Ba, with Cl at 0.13 Å and Cl at 0.35 Å beneath it as cut"]}, "method": {"name": "r²SCAN+rVV10 on a slab, with HSE06 for the band edges that are marked so", "program": "our DFT code", "known_error": "In our tests on ten faces, ionisation energies were on average 0.4 eV off in HSE06 and 0.8 in r²SCAN, and up to 1.1 and 1.7 too low (MgO), and seven faces' affinities 0.3 and 0.4 eV off on average, and up to 0.9 and 1.2; the surface energy is untested."}, "notes": ["The band edges are the crystal's own, and leave out the face's states in the gap, which either side may hold.", "The slab's two sides differ, so its energy and stress are their means, and any pair of numbers is in the order of the terminations.", "The band edges leave out the 4f levels of Er, which may really lie in the gap and set the ionisation energy or the affinity.", "The slab is bare and stoichiometric. A learned potential (PET-OMat) chose its cut and starting positions, from which r²SCAN+rVV10 relaxed it, with its middle held. A reconstruction may have been missed.", "The remaining notes are on the crystal's structure and ground state.", "Er is calculated as trivalent, with its 4f electrons held in the core, so their moment and levels are left out. Its PAW file is pslibrary's, regenerated with an added f projector that was set by agreement with VASP.", "The gap in r²SCAN+rVV10 is usually too narrow, but the 4f levels that are left out, above all Pr's and Tb's, can really lie inside a wide gap, and make the real one narrower still."], "caution": "Some of these results are doubtful; see the notes after them.", "values": {"mean_surface_energy_J_per_m2": 0.48, "ionisation_energy_eV": [7.86, 6.52], "electron_affinity_eV": [2.47, 1.12], "ionisation_energy_hse06_eV": [8.44, 7.06], "electron_affinity_hse06_eV": [2.11, 0.74], "filled_surface_states_above_valence_top_eV": 0.67, "mean_tensile_surface_stress_averaged_over_directions_N_per_m": 0.1, "outer_atoms_move_out_from_slab_middle_A": [{"Cl": 1.01}, {"Ba": -0.41}]}, "structure": {"cell": {"a": 6.74, "b": 15.465, "c": 10.463, "beta": 90.56}, "sites": [["Ba", "4e", 0.2363, 0.0611, 0.3238], ["Ba", "4e", 0.2366, 0.7201, 0.4506], ["Er", "4e", 0.283, 0.1268, 0.782], ["Cl", "4e", 0.0116, 0.2429, 0.3022], ["Cl", "4e", 0.0131, 0.105, 0.586], ["Cl", "4e", 0.2094, 0.5408, 0.2861], ["Cl", "4e", 0.2114, 0.1396, 0.0296], ["Cl", "4e", 0.3678, 0.5701, 0.6225], ["Cl", "4e", 0.5001, 0.2284, 0.2961], ["Cl", "4e", 0.4977, 0.6044, 0.9287]], "relaxed_in": "r²SCAN+rVV10", "starting_structure": "a measured one from the Crystallography Open Database", "slab": {"atoms": 80, "thickness_A": 30.9, "surface_cell": {"a": 6.74, "b": 10.46, "gamma": 90.6}}}, "ground_state": {"method": "r²SCAN+rVV10", "program": "our DFT code", "energy_above_hull_meV_per_atom": 0, "magnetic_order_without_4f_moments": "none"}, "notes_on_the_results": {"notes": ["Relaxing moves Cl atoms by up to 1.6 Å, so the values are of a face that has rearranged, and may no longer end as it was cut.", "The cut breaks 9.9 Ba–Cl (3.06 to 3.27 Å) and 2.8 Er–Cl (2.68 to 2.73 Å) bonds per nm², besides 1.4 Ba–Cl (3.93 Å) contacts, for the two new faces together.", "Another cut of this face gives 0.48 J/m².", "The remaining notes are on the crystal's structure and ground state.", "Learned potentials relaxed some other structures of this formula and put them higher, and DFT didn't calculate them, so one may still be lower."]}, "run_times": {"this_property": ["The learned potential PET-OMat, first guess at the structure, which DFT may not use (40 atoms): 16 s on 4 vCPUs (AMD EPYC).", "The learned potential PET-OMat, screening and relaxations of candidate slabs, 3 runs (at most 128 atoms): from 68 s (1 face) to 15 min (15 faces) on 16 vCPUs, summing to 19 min.", "Our DFT code, r²SCAN+rVV10 relaxation in a fixed cell, 8 runs (cell with vacuum): from 42 s (40 atoms, 6 k-points, 5 steps) to 6.0 min (200 atoms, 2 k-points, 7 steps) on 16 vCPUs (Intel Xeon), summing to 20 min.", "Our DFT code, r²SCAN+rVV10 single point, 16 runs: from 14 s (40 atoms, 4 k-points, cell with vacuum) to 6.1 min (200 atoms, 4 k-points, cell with vacuum) on 16 vCPUs (Intel Xeon), summing to 19 min.", "Our DFT code, r²SCAN+rVV10 single point with band energies, 6 runs: from 10 s (40 atoms, 6 k-points, bands at 1 k-point) to 18 min (200 atoms, 4 k-points, bands at 12 k-points, cell with vacuum) on 16 vCPUs (Intel Xeon), summing to 28 min.", "Our DFT code, HSE06 single point with band energies (40 atoms, 6 k-points, bands at 2 k-points): 5.2 min on 32 vCPUs (Intel Xeon).", "Our DFT code, HSE06 single point (120 atoms, 1 k-point, cell with vacuum): 1.8 h on 32 vCPUs (Intel Xeon).", "Our DFT code, HSE06 single point, 3 runs (40 atoms, cell with vacuum): from 6.8 min (2 k-points) to 26 min (4 k-points) on 16 vCPUs (Intel Xeon), summing to 48 min.", "Together these used 97 vCPU-hours.", "These runs were for 4 cuts of its faces together."]}}